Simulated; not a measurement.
{"formula": "SrMnGe", "space_group": "P4/nmm", "property": "refractive index and optical absorption", "method": {"name": "r²SCAN+rVV10 by independent particles, moved to HSE06's gap, without excitons, local fields, phonons or spin–orbit coupling", "program": "dft"}, "notes": ["HSE06 can hold up moments and open a false gap in a compound that is really a metal, as many with one d electron or a mixed valence are.", "The remaining notes are on the crystal's structure and ground state.", "A crystal with this formula and space group has been made, but this one began from another, predicted structure, and needn't have the same arrangement of atoms.", "r²SCAN+rVV10 can choose the wrong magnetic order, or give one to a crystal that really has none."], "caution": "Some of these results are doubtful; see the notes after them.", "structure": {"origin_choice": 2, "cell": {"a": 4.378, "c": 7.426}, "sites": [["Sr", "2c", 0.25, 0.25, 0.3306], ["Mn", "2a", 0.75, 0.25, 0], ["Ge", "2c", 0.25, 0.25, 0.7976]], "relaxed_in": "r²SCAN+rVV10", "starting_structure": "a guess, made by putting other elements into a structure that a learned potential had relaxed, and scaling its cell"}, "values": {"refractive_index_at_589_nm": null, "onset_of_direct_absorption_at_1_per_μm_eV": null}, "ground_state": {"method": "r²SCAN+rVV10", "program": "dft", "energy_above_hull_meV_per_atom": 0, "magnetic_order": "antiferromagnetic"}, "notes_on_the_results": {"notes": ["The unshifted direct gap is under 0.15 eV. The dipoles grow as one over that gap, and a shift doesn't shrink them, so the absorption near the edge can be far too high. So none of the figures in these notes is given as a value.", "Optical spectrum by independent particles, in the DFT code with r²SCAN+rVV10, without excitons, local fields, phonons or spin–orbit coupling. Every transition is moved up by 0.18 eV, which makes the least direct gap 0.28 eV, as in HSE06. That is also its band gap, to within 0.02 eV.", "The transition across r²SCAN+rVV10's least direct gap is weak: its Kane energy 2|p|²/m is 0.04 eV, as a mean over polarisations (0.07 across c and 0.00 along c). That is summed over the 2 transitions within about 0.03 eV of the lowest. The first one at that point whose mean Kane energy is 1 eV or more lies 0.29 eV higher.", "Averaged over polarisations, absorption reaches 1 per μm (10⁴ cm⁻¹) at 0.32 eV, which is 0.05 eV above the band gap of 0.26 eV, and 10 per μm at 1.24 eV. At 589 nm (2.10 eV) it is 40 per μm.", "Some polarisation reaches 1 per μm at 0.30 eV, and at 0.87 eV all of them do, a spread of 0.57 eV. By axis, it is first reached at 0.30 eV across c and 0.87 eV along c.", "Up to 7 eV, the mean ε₂ has a peak of 19 at 2.7 eV.", "With the ions held, the mean permittivity is 17.97 in the static limit, for a long-wave index of 4.24 and a birefringence of 0.562. At 589 nm the mean refractive index is 4.01 (4.11 across c and 3.82 along c), with a birefringence of 0.290. That photon's energy lies above the direct gap, so the index there is the real part of a complex one, and can change fast with the wavelength. The mean index doesn't rise from 656 nm to 486, where it is 4.28 and 3.76, so it has no Abbe number.", "Sunlight (AM1.5G) offers 69.0 mA/cm² above the band gap of 0.26 eV, of which a film 500 nm thick on a mirror, with no reflection at its front, absorbs 67.5. With only the radiative loss of a perfect absorber with that gap, the film's efficiency would be 3.5%.", "The shift exceeds the gap that it corrects, so the strength of the absorption near the edge is uncertain. In a magnet one shift for all transitions is crude, and those within an ion's own shell, which colour many such crystals, are missing.", "The remaining notes are on the crystal's structure and ground state.", "The crystal's relaxation moved far from the starting structure.", "The crystal's strongest bonds, judged by their lengths, formed layers before its relaxation, and now form a three-dimensional network.", "Calculated moments can open a gap as narrow as this crystal's in one that is really a metal, as r²SCAN's do in TaSe₂, though a real gap may also be wider."], "on_the_method": {"known_error": "Our tests don't cover a spectrum that fails its checks."}}, "run_times": {"this_property": ["HSE06 single point with band energies, 6 runs (12 atoms, 36 k-points, spin-polarised): from 30 s (bands at 2 k-points) to 83 s (bands at 4 k-points) on 16 vCPUs (AMD EPYC), summing to 5.3 min.", "HSE06 single point (12 atoms, 36 k-points, spin-polarised): 1.8 min on 16 vCPUs (AMD EPYC).", "r²SCAN+rVV10 single point with independent-particle optics, 2 runs (12 atoms, 324 k-points, spin-polarised): 51 s (1 k-point for the optics, 56 empty bands) and 10 min (93 empty bands) on 16 vCPUs (AMD EPYC).", "Together these used 4.9 vCPU-hours."]}}